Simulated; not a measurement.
{"formula": "Cu2ZrIn", "space_group": "Fm-3m", "property": "plasma frequency and Fermi velocity", "method": {"name": "r²SCAN", "program": "The DFT code and BoltzTraP2 26.3.1", "known_error": "In our tests on 28 metals, its plasma frequencies missed the measured ones by 13% in the median and were mostly too high, most of all in the magnets Fe and FeSn, at 1.7 and 2.6 times the measured."}, "notes": ["BoltzTraP2 interpolated the bands from 120 irreducible k-points. The sums over the Fermi surface are at 300 K, without spin–orbit coupling. The plasma frequency is Drude's, unscreened. All electrons are taken to have one mean free path λ, which isn't calculated. Correlations that make electrons heavier are left out."], "structure": {"cell": {"a": 6.386}, "sites": [["Cu", "8c", 0.25, 0.25, 0.25], ["Zr", "4a", 0, 0, 0], ["In", "4b", 0.5, 0.5, 0.5]], "relaxed_in": "r²SCAN", "starting_structure": "a measured one from the Crystallography Open Database"}, "values": {"plasma_frequency_eV": 5.29, "rms_fermi_velocity_1e5_m_per_s": 7.43, "resistivity_times_mean_free_path_1e-16_ohm_m2": 13.1}, "ground_state": {"method": "r²SCAN", "program": "dft", "energy_above_hull_meV_per_atom": 0, "magnetic_order": "none"}, "run_times": {"this_property": ["r²SCAN single point with band energies, 3 runs (4 atoms, 9×9×9 k-mesh): from 5 s (bands at 47 k-points) to 7 s (bands at 120 k-points) on 4 vCPUs, summing to 18 s.", "BoltzTraP2, band interpolation and Boltzmann transport, 2 runs (4 atoms, 1 band): 6 s (47 irreducible k-points) and 6 s (120 irreducible k-points) on 4 vCPUs (Intel Xeon).", "Together these used 2.0 vCPU-minutes."]}}